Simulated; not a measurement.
{"formula": "La2CoCu", "space_group": "P2_1/m", "property": "electric field gradients and quadrupole couplings", "method": {"name": "r²SCAN", "program": "dft", "known_error": "In our tests on 74 crystals, none a known magnet or with a U, 83 quadrupole couplings lay typically 10% from the measured ones, but small ones can be far off, and in four salts with nearly degenerate d orbitals Fe's Mössbauer splittings were mostly 1.6 to 3 times too large."}, "notes": ["The gradients are for atoms at rest. Vzz is the tensor's principal value of largest size. A coupling is the size of eQVzz/h, for the isotope's tabulated quadrupole moment Q (Stone, IAEA, INDC(NDS)-0833, 2021). A site's number counts its element's sites in the structure's order.", "The gradients are those of the magnetic state, whose order, uneven filling of the orbitals or slight distortion can give a site a gradient or an asymmetry that the structure's symmetry forbids. Where it makes a site's atoms differ, the largest is given. An NQR line leaves out the hyperfine field of that order, which would split it.", "The remaining notes are on the crystal's structure and ground state.", "r²SCAN puts the magnetic metals Cr, Fe and Co too low in energy beside many of their compounds, so one that has been made can seem unstable, most of all where that element is among its competing phases.", "r²SCAN can give a metal moments that are too large, or that the real one lacks, and can choose the wrong order."], "caution": "Some of these results are doubtful; see the notes after them.", "values": {"sites": {"La1": {"Vzz_1e21_V_per_m2": 6.21, "asymmetry": 0.44, "isotope": "139La", "quadrupole_coupling_size_MHz": 30.9, "highest_NQR_line_MHz": 6.5}, "La2": {"Vzz_1e21_V_per_m2": 8.1, "asymmetry": 0.14, "isotope": "139La", "quadrupole_coupling_size_MHz": 40.3, "highest_NQR_line_MHz": 8.62}, "Co": {"Vzz_1e21_V_per_m2": -4.31, "asymmetry": 0.85, "isotope": "59Co", "quadrupole_coupling_size_MHz": 43.8, "highest_NQR_line_MHz": 8.66}, "Cu": {"Vzz_1e21_V_per_m2": -6.21, "asymmetry": 0.08, "Vzz_axis": "along b", "isotope": "63Cu", "quadrupole_coupling_size_MHz": 33.0, "highest_NQR_line_MHz": 16.5}}}, "structure": {"cell": {"a": 5.479, "b": 4.641, "c": 8.037, "beta": 111.83}, "sites": [["La", "2e", 0.1983, 0.25, 0.4248], ["La", "2e", 0.2259, 0.25, 0.9342], ["Co", "2e", 0.6319, 0.25, 0.2777], ["Cu", "2e", 0.6212, 0.25, 0.7749]], "relaxed_in": "r²SCAN", "starting_structure": "a calculated one from the Alexandria database"}, "ground_state": {"method": "r²SCAN", "program": "dft", "energy_above_hull_meV_per_atom": 104, "magnetic_order": "antiferromagnetic"}, "notes_on_the_results": {"notes": ["By Löwdin's projections, Cu's d orbitals hold 9.69 electrons, and dxy + dx²−y² − (dxz + dyz)/2 − dz² is 0.00, with z along the axis of Vzz. These counts move charge from anions to cations, so they compare only between sites with like neighbours, and to about 0.03 electron. A positive imbalance makes Vzz more positive, but uneven p orbitals, which aren't counted, often outweigh it.", "At La1, La2 and Co, a coarser mesh of k-points may change the gradient by up to a quarter, or by 0.04 × 10²¹ V/m² where it is small.", "Where the asymmetry is near 1, Vzz's sign and axis say little."]}, "run_times": {"this_property": ["r²SCAN single point with electric field gradients, 2 runs (16 atoms, spin-polarised): 78 s (240 k-points) and 2.9 min (504 k-points) on 16 vCPUs (AMD EPYC).", "r²SCAN single point (16 atoms, 240 k-points, spin-polarised): 1.7 min on 16 vCPUs (AMD EPYC).", "Together these used 95 vCPU-minutes."]}}